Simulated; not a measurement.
{"formula": "Cs2Li2CoO4", "space_group": "P-1", "property": "magnetic ordering temperature, exchange couplings and magnons", "method": {"name": "r²SCAN+U (U = 2.3 eV on Co) fit to collinear orders' energies, with a classical Monte Carlo", "program": "The DFT code and UppASD 6.0.2", "known_error": "On oxides and fluorides with a U it was mostly too low, and came within a quarter of the measured ordering temperature for 7 of 9 in our first test but only 1 of 11 in a second, where it gave 0.1 to 2 times the measured one, and it was far too high for a ferromagnetic iodide."}, "notes": ["These values belong to the calculated collinear order, which may well not be the real one, and another order would have others.", "The couplings are from the energies of collinear orders, with the relaxed crystal held. 23 runs were made, in cells of up to 36 atoms. The k-meshes have 16 to 36 points.", "The magnons are from linear spin-wave theory without anisotropy.", "The Curie–Weiss temperature is much rougher than an ordering temperature, and can have the wrong sign where couplings compete.", "A coupling's neighbours are the number of such pairs that an atom of its first site has, on average.", "With the same couplings, quantum spins S would have mean-field and Curie–Weiss temperatures (S + 1)/S times as large as these classical ones.", "With a U the couplings and magnons may still be too strong. Classical spins order too low, which can hide that in the temperature.", "The remaining notes are on the crystal's structure and ground state.", "In our tests on oxides, the gap in r²SCAN with a U missed measured ones by 0.5 eV on average, and was about as often too wide as too narrow.", "r²SCAN+U can choose the wrong magnetic order, or give one to a crystal that really has none."], "caution": "Some of these results are doubtful; see the notes after them.", "structure": {"cell": {"a": 5.716, "b": 5.846, "c": 9.289, "alpha": 84.14, "beta": 74.86, "gamma": 87.01}, "sites": [["Cs", "2i", 0.0117, 0.149, 0.2865], ["Cs", "2i", 0.2815, 0.7232, 0.0216], ["Li", "2i", 0.1985, 0.5878, 0.4216], ["Li", "2i", 0.4211, 0.1856, 0.4458], ["Co", "2i", 0.3631, 0.318, 0.7088], ["O", "2i", 0.1372, 0.3572, 0.5997], ["O", "2i", 0.2401, 0.202, 0.8947], ["O", "2i", 0.3978, 0.8629, 0.4026], ["O", "2i", 0.476, 0.4266, 0.2874]], "relaxed_in": "r²SCAN+U (U = 2.3 eV on Co)", "starting_structure": "a calculated one from the Open Quantum Materials Database"}, "values": {"neel_temperature_K": null, "mean_field_temperature_K": 21, "curie_weiss_temperature_K": -23, "model_keeps_the_order": true, "magnon_bandwidth_meV": 2.6, "fastest_magnon_speed_km_per_s": 1.4, "slowest_magnon_speed_km_per_s": 0.08, "mean_spins_with_what_they_induce_μB": {"Co": 5.0}, "chief_couplings": [{"pair": "Co–Co", "distance_Å": 4.19, "neighbours": 1, "spins": "opposed", "J_meV": -0.83}, {"pair": "Co–Co", "distance_Å": 5.52, "neighbours": 1, "spins": "opposed", "J_meV": -1.22}, {"pair": "Co–Co", "distance_Å": 5.85, "neighbours": 2, "spins": "parallel", "J_meV": -0.29}, {"pair": "Co–Co", "distance_Å": 6.53, "neighbours": 1, "spins": "opposed", "J_meV": -3.27}, {"pair": "Co–Co", "distance_Å": 6.73, "neighbours": 1, "spins": "opposed", "J_meV": -0.2}, {"pair": "Co–Co", "distance_Å": 6.79, "neighbours": 1, "spins": "opposed", "J_meV": -0.16}, {"pair": "Co–Co", "distance_Å": 7.96, "neighbours": 2, "spins": "parallel", "J_meV": 0.21}]}, "ground_state": {"method": "r²SCAN+U", "program": "dft", "energy_above_hull_meV_per_atom": 3, "magnetic_order": "antiferromagnetic", "kind_of_order_is_decided_in_this_method": false}, "notes_on_the_results": {"notes": ["They are fitted to E = −Σ J e·e over pairs of unit vectors, so a positive J favours parallel spins. There are 11 couplings, out to 8.0 Å, which take in those of longer bonds. Of the couplings, 4 are too small to tell from none, and taken as none. The fit has no separate term for one bond within that reach, at 7.60 Å, so its coupling is either missing or taken in by others. The fit misses the energies by 0.14 meV per spin, where those energies span 5.8 meV per spin. With only 7 of the couplings it misses by 0.24, so the others may be standing in for something else, and the results are rough.", "All of one atom's couplings add up to: Co +5.52 meV. In such a sum each counts as positive where it favours this order. In the model, parallel spins lie 5.7 meV per spin above this order, with the structure held.", "In the model this order is stable against every small turn, so no spiral, canting or other order lies lower.", "In a classical Monte Carlo (UppASD) it orders at 8.0 K, against 21 K in mean field. In one direction the order has next to no stiffness, so the Monte Carlo's figure depends much on the shape of the sample that was simulated, and isn't given as a value."]}, "run_times": {"this_property": ["r²SCAN+U single point, 23 runs (spin-polarised): from 7 s (36 atoms, 16 k-points) to 36 s (36 atoms, 20 k-points) on 16 vCPUs, summing to 6.9 min.", "UppASD, classical Heisenberg Monte Carlo temperature scan with the model's ground state and spin waves (2 spins and 9 couplings per cell, supercells of some thousands of spins): 18 s on 16 vCPUs (AMD EPYC).", "Together these used 1.9 vCPU-hours."]}}